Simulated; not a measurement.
{"material": "amorphous Sn₇₉Al₂₁ oxide", "nominal_atomic_percent": {"Al": 7.25, "O": 65.46, "Sn": 27.29}, "how_its_cells_were_made": "The learned potential PET-MAD-S 1.6 cooled 6 melts of about 100 atoms (starting temperature 3200 to 3700 K) at 71 to 81 K/ps, with its pressure corrected to DFT's, to 45% of their starting temperature, and then to 300 K in a few ps. VASP, in r²SCAN+rVV10 without spin, then relaxed each glass's atoms and volume at 0 K. Springs kept the hot anions from pairing. So fast a quench leaves more disorder than a real glass has, and the composition may really crystallise or unmix.", "cells": 6, "density": {"method": "The volume that VASP's r²SCAN+rVV10 gave after the learned potential's quench.", "known_error": "It was 4% from the measured density (root mean square) in 45 oxide glasses and dense films.", "g_per_cm3": 5.97}, "thermal_conductivity": {"method": "Calculated by the harmonic theory of Allen and Feldman, in r²SCAN+rVV10 without spin, by our plane-wave PAW DFT code. That relaxed each cell's atoms again at its volume, to 0.003 eV/Å, and found its force constants by perturbation theory, at 500 eV and Γ. They were interpolated to 4×4×4 wavevectors, with the long-ranged forces of the Born charges. A mode's diffusivity sums its couplings to the others by the heat flux, and we gave that sum's delta function a Gaussian's standard deviation of 1.2 meV, which is four spacings of the lower half of the modes. The modes have Bose–Einstein statistics, and the structure is frozen at every temperature. Anharmonicity, the long free paths of sound waves, any electrons' heat and a film's interfaces are left out.", "known_error": "It usually reads low, and it failed its check on films. For about 55 bulk oxide glasses at room temperature, it gave a median 0.8 of the measured value, and 0.65 to 1.1 for eight in ten. About a quarter of those were measured as diffusivities, which we multiplied by our own heat capacities. For 19 oxide and nitride films the median was 0.8 too, but that range was 0.5 to 1.6, and it predicted the changes between one laboratory's films no better than assuming none. In–Zn and In–Ga–Zn oxides read 0.45 to 0.75, and no oxide of Hf or Zr could be checked. Other temperatures are nearly unchecked, and the cold values can be much lower still, as Si₃N₄'s was at 100 K.", "numerical_tests": "In tests on three to fourteen oxide cells each, other k-points, a higher cutoff or HSE06 moved the value at 300 K by under 2%. Twice the atoms moved Al₂O₃'s by 2%, and SiO₂'s by −1 ± 8%. VASP's force constants, with our own sum, agreed within 3% in two cells.", "cautions": ["Some of these results are doubtful; see the notes after them."], "at_300_k_w_per_m_k": 0.817, "its_standard_error_over_the_cells": 0.02, "by_cell_at_300_k_w_per_m_k": {"1": 0.782, "2": 0.766, "3": 0.857, "4": 0.855, "5": 0.807, "6": 0.836}, "thermal_diffusivity_at_300_k_mm2_per_s": 0.336, "by_temperature_w_per_m_k": {"100 K": 0.418, "150 K": 0.57, "200 K": 0.681, "250 K": 0.76, "300 K": 0.817, "400 K": 0.889, "500 K": 0.93, "600 K": 0.954}, "notes_on_the_results": {"cautions": ["In cells 4 and 6, some interpolated modes away from Γ are imaginary, and are left out."]}}, "minimum_thermal_conductivity": {"method": "Cahill and Pohl's formula, for comparison, with the speeds of sound from Voigt's averages of VASP's r²SCAN+rVV10 elastic constants. For those a learned potential proposed how the ions follow a strain.", "known_error": "For about 75 oxides and nitrides, the value at 300 K was a median 1.0 times the measured one, and 0.7 to 1.6 for eight in ten. Such cells' Young's moduli average about a fifth under the measured ones, so the speeds are probably a tenth low.", "longitudinal_and_transverse_speeds_km_per_s": [5.47, 2.84], "at_300_k_w_per_m_k": 1.0, "at_high_temperature_w_per_m_k": 1.2}, "thermodynamics": {"method": "Our harmonic sums over the same r²SCAN+rVV10 modes of our DFT code, at constant volume.", "known_error": "They weren't checked against measurements. They leave out anharmonicity, expansion, the glass transition and the configurational entropy.", "heat_capacity_j_per_g_k": {"100 K": 0.158, "150 K": 0.244, "200 K": 0.313, "250 K": 0.367, "300 K": 0.407, "400 K": 0.459, "500 K": 0.49, "600 K": 0.508}, "vibrational_entropy_at_300_k_j_per_k_and_mole_of_atoms": 18.3, "zero_point_energy_mev_per_atom": 73.1}, "vibrations": {"method": "Our sums over the same harmonic r²SCAN+rVV10 modes and Allen–Feldman diffusivities of our DFT code, with the cells pooled. A participation ratio is 1 where all atoms share a mode's energy equally.", "known_error": "They weren't checked against measurements. In four cells of various glasses, VASP's wavenumbers agreed within about 5 cm⁻¹ (root mean square). So small a cell describes the lowest band poorly, and overstates a localised mode's participation ratio.", "columns": ["per cent of the modes", "their mean diffusivity in mm²/s", "per cent of the conductivity at 300 K", "their mean participation ratio at Γ", "per cent of the infrared intensity at Γ, by the Born charges of every cell"], "by_wavenumber_per_cm": {"0 to 50": [1.1, 1.215, 5.3, 0.15, 0.2], "50 to 100": [5.9, 0.569, 13.5, 0.24, 0.9], "100 to 150": [8.9, 0.456, 16.0, 0.29, 1.7], "150 to 200": [9.0, 0.409, 14.1, 0.36, 3.7], "200 to 250": [9.0, 0.345, 11.5, 0.4, 5.2], "250 to 300": [7.6, 0.288, 7.8, 0.4, 7.7], "300 to 350": [6.6, 0.26, 5.7, 0.36, 7.2], "350 to 400": [5.9, 0.213, 3.9, 0.32, 6.7], "400 to 450": [6.2, 0.219, 3.9, 0.31, 7.2], "450 to 500": [6.5, 0.247, 4.3, 0.3, 10.3], "500 to 550": [6.2, 0.257, 3.9, 0.29, 10.8], "550 to 600": [5.4, 0.249, 3.0, 0.27, 10.2], "600 to 650": [5.3, 0.233, 2.5, 0.24, 9.0], "650 to 700": [4.8, 0.23, 2.0, 0.22, 6.9], "700 to 750": [4.5, 0.194, 1.4, 0.18, 4.9], "750 to 800": [3.6, 0.144, 0.8, 0.12, 3.5], "800 to 850": [2.7, 0.105, 0.4, 0.08, 2.7], "850 to 900": [0.8, 0.046, 0.0, 0.04, 1.1], "900 to 950": [0.1, 0.01, 0.0, 0.02, 0.1], "950 to 1000": [0.1, 0.003, 0.0, 0.03, 0.1]}}, "dielectric_response": {"method": "Perturbation theory in r²SCAN+rVV10 by our DFT code, on a shifted 2×2×2 mesh, with the ions' part from the harmonic modes at Γ. One soft mode can dominate that part in a cell, so these are medians over every cell.", "known_error": "These weren't themselves checked against measurements. In 356 oxide cells both constants were a median 2% above those of a method in VASP, whose static constant erred by about 25% against measured oxides. That one was 1.6 to 1.8 times too high for five of nine films with much La or Zr, and only 0.4 to 0.6 of the four highest measured constants, those of Nb₂O₅, SrTa₂O₆, LaLuO₃ and a bismuth borate.", "electronic_dielectric_constant": 4.01, "static_dielectric_constant": 13.4, "mean_born_charges_e": {"Al": 2.97, "O": -2.03, "Sn": 4.09}}, "run_times": ["r²SCAN+rVV10 relaxation, perturbation theory with a field and Allen–Feldman sums in our DFT code, 6 runs (96 to 104 atoms): 558 to 986 s each on 16 vCPUs (AMD EPYC)."]}